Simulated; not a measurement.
{"fragment": "CO2", "formula": "CO2", "covered_by": "O*, 7 in the cell, or 6.2 a nm²", "face": "Mo(110)", "about": "Part of a network of reactions for the thermal atomic layer deposition of Mo on itself. The slab was cut from the crystal at rev-vdW-DF2's lattice (a = 3.149 Å), and is 6.7 Å thick, with its lowest 50% of atoms held. In rev-vdW-DF2's tests of this slab with Cl, CO and an adatom, a finer k-mesh than the energies' moved an energy of adsorption by up to 0.03 eV (1.5%), a wider cell (where the site was the same) by 0.02 eV (0.8%), and more held layers by 0.02 eV (0.9%), where the percentages are of those energies' mean size. ", "method": "Plane-wave PAW DFT in our DFT code. rev-vdW-DF2 made the structures and vibrations, from starts that learned potentials proposed, and r²SCAN+rVV10, optB88-vdW and RPBE are single points on those structures. optB88-vdW is close kin to rev-vdW-DF2, so their agreement shows little. RPBE has no dispersion, so it binds large fragments too weakly, to the slab and to each other. A star marks what is adsorbed. Energies are electronic, with no zero-point energy unless they say so. PET-MAD ran with D3 dispersion. The slab is Mo64, with its lowest 32 atoms held, in a cell of 1.12 nm² by 22.5 Å, with a dipole correction. Its k-mesh is 2×2 shifted for structures and 3×3 for energies, which are extrapolated from a Gaussian smearing of 0.2 eV. Each energy had a search for lower electronic states. rev-vdW-DF2's also tested for a magnet, and the other methods have spin only where it found one. In a bond or a structure the slab's atoms are marked (s) and the layer's (l), and z is from the slab's highest atom under the layer alone. Atoms count as bonded within 1.22 times the sum of their covalent radii plus 0.1 Å, and hollows of different stacking aren't told apart. Wavenumbers are with the slab held still, so by the reduced mass the stretch of a bond to one of its atoms is too low, by up to about half where that atom is much the lighter. The layer is held still too, so the stretch of a heavy atom's bond to one of its light atoms can be several times too low. The layer's copies are spectators, and whatever the equation names is added to them. Every structure has that same count, which stay whole on the slab but are arranged anew, and its energy is taken against the layer alone, as its own search arranged it, which needn't be the lowest way. What is added can squeeze the spectators into the rest of a small cell, which can cost more than on a wide face at this coverage. Only a metal atom that is added, bare or in a complex, may bond to spectators, and not if one of its ligands is their like. Any other bond to one counts as another species, and so as another step. Whether such a layer would form, or last at a process's temperature, isn't tested here.", "the_layer_alone_in_rev-vdW-DF2": {"copies_by_their_bonds": {"O to 3 Mo": 7}}, "known_errors": ["Against 9 binding energies of H, O and small molecules on Ru, Rh and Ir, derived from measurements, the mean absolute error was 0.33 eV (29% of the mean size) in rev-vdW-DF2, 0.49 (43%) in r²SCAN+rVV10, 0.33 (29%) in optB88-vdW and 0.29 (25%) in RPBE. In rev-vdW-DF2, all of them were too strong. RPBE's error is mostly that of NH₃ and two alkanes, which it binds too weakly or not at all. In rev-vdW-DF2, 7 differences between them of over 0.2 eV (0.61 on average) were 25% off, and 100% had the right sign. So rev-vdW-DF2 missed our pass mark (0.2 eV and 25%, with differences under 50% off and 85% right in sign). Trends between faces are barely tested. No measured case had a halogen, a precursor or a large ligand, or was on Mo or a compound.", "That check is of clean faces. Among spectators only two values were checked, water's binding among O on Ru and CO's barrier to burning among O on Rh (with 0.44 of a layer, against the measured 0.5), and the mean absolute error was 0.18 eV (20% of the mean size) in rev-vdW-DF2, 0.33 (37%) in r²SCAN+rVV10, 0.18 (21%) in optB88-vdW and 0.27 (30%) in RPBE. These are too few for a pass.", "A lower arrangement may exist. A fragment that is no step's reactant has seldom had such a start.", "Of 161 random states and tops on covered faces, a search twice as long from another seed found one lower by over 0.1 eV for 29 (18%), by 1.12 eV at most, and only a higher one for 25. It found one for 1 of the 2 that had none.", "In 14 random cases with no spin in the narrower cells, VASP's r²SCAN+rVV10 gave the saddles' heights over their two ends within 0.008 eV of this program's on average (1.0% of their mean size), and 0.04 eV at worst."], "search": "The learned potential PET-MAD relaxed 56 starts, and then 32 changes to the lowest. Another learned potential relaxed the lowest again. DFT relaxed 5 of the proposed structures.", "reaction": "CO2(g) → CO2*", "its_energy_eV": {"covered": {"rev-vdW-DF2": -0.92, "r²SCAN+rVV10": -1.14, "optB88-vdW": -0.89, "RPBE": 0.06, "range": "1.20 eV, 159% of their mean size (0.25 eV without RPBE)", "signs": "differ, but only by RPBE's"}, "clean": {"rev-vdW-DF2": -1.55, "r²SCAN+rVV10": -1.77, "optB88-vdW": -1.54, "RPBE": -0.58}}, "rise_from_the_clean_face_eV": {"rev-vdW-DF2": 0.63, "r²SCAN+rVV10": 0.64, "optB88-vdW": 0.66, "RPBE": 0.64, "range": "0.03 eV, 5% of their mean size (0.03 eV without RPBE)", "signs": "agree"}, "in_rev-vdW-DF2": {"bonded": "O to 2 Mo; C to 3 Mo; O to 1 Mo", "bonded_on_the_clean_face": "O to 2 Mo (×2); C to 2 Mo", "bonds_to_the_slab_Å": {"O1–Mo(s)": [2.18, 2.2], "C2–Mo(s)": [2.11, 2.42, 2.56], "O3–Mo(s)": [2.2]}, "own_bonds_Å": {"O1–C2": 1.36, "C2–O3": 1.27}, "bader_charge_e": -1.18, "bader_charges_e": {"O1": -1.06, "C2": 0.94, "O3": -1.07}, "work_function_eV": {"the_layer_alone": 5.21, "with_it": 5.61}, "wavenumbers_cm-1": "181 230 270 305 359 470 689 989 1340", "to_the_nearest_spectators_Å": ["O3–O(l) 2.63", "O1–O(l) 2.97", "C2–O(l) 3.05"], "structure_Å": "O1 0.00 0.00 1.70; C2 -1.35 -0.04 1.53; O3 -2.11 0.74 2.19; Mo(s) 0.89 -1.16 0.09; Mo(s) 0.13 1.29 -0.07; Mo(s) -2.04 -1.24 -0.06; Mo(s) -2.83 1.34 0.21; O(l) -2.42 3.13 1.16; O(l) 0.54 -2.87 1.15; O(l) -2.20 -2.94 1.14"}, "run_times": ["a search for a fragment's layers with the learned potential PET-MAD (89 atoms): 1,288 s on 16 vCPUs (AMD EPYC).", "anneals by molecular dynamics, and relaxations with a learned potential, and not DFT (71 atoms): 128 s on one shared H100.", "relaxations with a learned potential, and not DFT, 2 runs (71 to 74 atoms): 1 to 2 s each on one shared H100.", "rev-vdW-DF2 relaxation of a slab in our DFT code, 10 runs (71 to 74 atoms): 40 to 89 s each on 16 vCPUs (AMD EPYC).", "rev-vdW-DF2 single point on a slab in our DFT code, with a search for lower electronic states, 4 runs (71 to 74 atoms): 17 to 259 s each on 16 vCPUs (AMD EPYC).", "a search for a fragment's poses with the learned potential PET-MAD (67 atoms): 138 s on 16 vCPUs (AMD EPYC).", "a search for a fragment's poses among spectators with the learned potential PET-MAD (74 atoms): 128 s on 16 vCPUs (AMD EPYC).", "r²SCAN+rVV10 single point on a slab in our DFT code, with a search for lower electronic states, 2 runs (71 to 74 atoms): 104 to 117 s each on 16 vCPUs (AMD EPYC).", "optB88-vdW single point on a slab in our DFT code, with a search for lower electronic states, 2 runs (71 to 74 atoms): 49 to 60 s each on 16 vCPUs (AMD EPYC).", "RPBE single point on a slab in our DFT code, with a search for lower electronic states, 2 runs (71 to 74 atoms): 34 to 36 s each on 16 vCPUs (AMD EPYC).", "rev-vdW-DF2 force constants of an adsorbate by finite differences in our DFT code (74 atoms): 203 s on 16 vCPUs (AMD EPYC)."]}